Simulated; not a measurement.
{"formula": "Mg4Ir2InSi", "space_group": "P-6m2", "property": "electric field gradients and quadrupole couplings", "method": {"name": "r²SCAN", "program": "dft", "known_error": "In our tests on 74 crystals, 83 quadrupole couplings of various elements lay typically 10% from the measured ones, and within 25% four times in five, though small ones can be far off."}, "notes": ["Spin–orbit coupling is left out, which can move the gradients at and beside Ir and In. In our tests it moved some heavy elements' by next to nothing, and Bi's in Bi₂Se₃ by over half."], "caution": "Some of these results are doubtful; see the notes after them.", "structure": {"cell": {"a": 4.398, "c": 8.602}, "sites": [["Mg", "2g", 0, 0, 0.3342], ["Mg", "2h", "1/3", "2/3", 0.1736], ["Ir", "1a", 0, 0, 0], ["Ir", "1d", "1/3", "2/3", 0.5], ["In", "1e", "2/3", "1/3", 0], ["Si", "1f", "2/3", "1/3", 0.5]], "relaxed_in": "r²SCAN", "starting_structure": "a calculated one from the Open Quantum Materials Database"}, "values": {"sites": null}, "ground_state": {"method": "r²SCAN", "program": "dft", "energy_above_hull_meV_per_atom": 98, "magnetic_order": "none"}, "notes_on_the_results": {"notes": ["The gradients are for atoms at rest. Vzz is the tensor's principal value of largest size, in 10²¹ V/m², and η its asymmetry. C_Q is the size of eQVzz/h, for ¹⁹¹Ir, which has spin 3/2 and Q = +816 mb (Stone, IAEA, INDC(NDS)-0833, 2021). A site's number counts its element's sites in the structure's order. None is given as a value, since a gradient at Ir didn't settle.", "At Ir1, Vzz = −13.2 along c and η = 0, so ¹⁹¹Ir has C_Q = 261 MHz and its NQR line at 130 MHz. A coarser mesh of k-points changes it by 16%.", "The gradient at Ir2 didn't settle, since its Vzz of about +2.27 changes by 1.77 on a coarser mesh of k-points.", "By Löwdin's projections, Ir1's d orbitals hold 8.57 electrons, and dxy + dx²−y² − (dxz + dyz)/2 − dz² is −0.12, with z along the axis of Vzz. These counts move charge from anions to cations, so they compare only between sites with like neighbours, and to about 0.03 electron. A positive imbalance makes Vzz more positive, but uneven p orbitals, which aren't counted, often outweigh it.", "Vzz at other sites: Mg1 −0.74, Mg2 −1.00, In +27.8, Si +5.88.", "At another element's site that isn't called unsure, a coarser mesh of k-points may change the gradient by up to a quarter, or by 0.04 × 10²¹ V/m² where it is small."]}, "run_times": {"this_property": ["r²SCAN single point with electric field gradients (8 atoms, 3,610 k-points, 800 eV cutoff): 64 s on 16 vCPUs (Intel Xeon).", "r²SCAN single point with electric field gradients (8 atoms, 1,800 k-points, 800 eV cutoff): 84 s on 4 vCPUs (AMD EPYC).", "r²SCAN single point (8 atoms, 726 k-points): 18 s on 4 vCPUs (AMD EPYC).", "Together these used 24 vCPU-minutes."]}}